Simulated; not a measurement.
{"formula": "TiTaN", "space_group": "P3m1", "property": "phonon-limited electrical resistivity", "method": {"name": "Harmonic phonons and their coupling to the electrons by linear response in r²SCAN, without spin–orbit coupling, and then the Boltzmann equation, whose result our own script scales to the converged plasma energy", "program": "dft", "known_error": "In our tests it gave 0.35 to 1.6 times the measured resistivities of 37 compounds, and typically 0.85 times."}, "notes": ["The mesh of phonons stands for a supercell 12 Å wide. The electrons' smearing of 0.4 eV, with which the phonons were calculated, can hide a weak charge-density wave. For the sums over the Fermi surface, the phonons and their coupling were interpolated onto a much denser mesh.", "The resistivity that is given without an axis is the inverse of the conductivity's mean over directions, the mean free path is a mean too, and the plasma energy a root mean square.", "Spin–orbit coupling is left out, which may matter with Ta.", "In our tests on 20 superconductors, λ in r²SCAN was typically 1.5 times the value inferred from experiment."], "values": {"resistivity_300K_microohm_cm": 20, "resistivity_by_axis_300K_microohm_cm": {"a": 23, "c": 15}, "resistivity_rise_300K_percent_per_K": 0.43, "resistivity_77K_microohm_cm": 1.9, "resistivity_of_8nm_wire_along_best_of_three_axes_300K_microohm_cm": 39, "current_weighted_mean_free_path_300K_nm": 12, "drude_lifetime_300K_fs": 22, "electronic_thermal_conductivity_by_wiedemann_franz_300K_W_per_m_K": 38, "plasma_energy_eV": 3.4, "plasma_energy_by_axis_eV": {"a": 3.1, "c": 3.8}, "root_mean_square_fermi_speed_1e6_m_per_s": 0.47, "states_of_both_spins_at_fermi_level_per_eV_per_atom": 0.25, "electron_phonon_coupling_lambda": 0.21, "transport_electron_phonon_coupling": 0.22, "phonon_energy_below_which_half_of_the_transport_coupling_lies_meV": 29, "phonon_energy_below_which_half_of_the_resistivity_at_77K_lies_meV": 18}, "structure": {"cell": {"a": 3.026, "c": 4.837}, "sites": [["Ti", "1a", 0, 0, 0], ["Ta", "1b", "1/3", "2/3", 0.4926], ["N", "1c", "2/3", "1/3", 0.7601]], "relaxed_in": "r²SCAN", "starting_structure": "a calculated one from the Alexandria database"}, "ground_state": {"method": "r²SCAN", "program": "dft", "energy_above_hull_meV_per_atom": 42, "magnetic_order": "none"}, "notes_on_the_results": {"notes": ["In μΩ cm, the resistivity is 1207 times the transport coupling, λ_tr, over the square of the plasma energy in eV, times 0.84 for how fully 300 K excites the phonons, and times 0.99 for the rest: the current favours the states that scatter least, and the bands change within kT of the Fermi level. The rise with temperature and the value at 77 K are by Ziman's formula, which at 77 K lay 10 to 80% above the full Boltzmann equation in our tests.", "The wire is a square one along c, the best of three directions at right angles, whose walls scatter every electron diffusely. Wires in other directions may differ: in our two tests on cubic metals, they gave up to 7% more in NiAl, and about twice as much in ReO₃.", "The mean free path isn't scaled to the converged plasma energy, and its convergence with the mesh for the Fermi surface wasn't checked. With an eighth of the points on the mesh for the Fermi surface, the resistivity comes out 1% higher, and the wire's differs by 1%. The full mesh's density of states is within 3% of the converged one. The phonons' own mesh wasn't refined. At q = (0, 0, 0.5) and q = (0.5, 0, 0.5) in the reciprocal axes of the cell that is given, where a distortion would double the primitive cell, the phonons are merely interpolated, so an instability there could be missed."]}, "run_times": {"this_property": ["r²SCAN single point (3 atoms, 320 k-points): 4 s on 4 vCPUs (Intel Xeon Platinum 8488C).", "r²SCAN relaxation, 2 runs (3 atoms): 14 s (6,776 k-points, 3 steps) and 16 s (1,176 k-points, 4 steps) on 4 vCPUs (Intel Xeon).", "r²SCAN DFPT electron–phonon coupling with its ground state, Boltzmann resistivity and Eliashberg equations (3 atoms, 972 k-points, 36-point q-mesh, 36,000-point fine k- and q-mesh): 21 min on 16 vCPUs (AMD EPYC).", "Together these used 5.7 vCPU-hours."]}}